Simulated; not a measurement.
{"formula": "Fe2CoInN", "space_group": "P4/mmm", "property": "optical response and colour of a metal", "method": {"name": "r²SCAN", "program": "dft", "known_error": "In our tests on 21 metals, its reflectance near 633 nm missed the measured one by 4 percentage points in the median, but by 19 to 28 in copper, TiN and AuAl₂, and in an earlier test by 38 in VN."}, "notes": ["The spectrum is that of independent particles, without local fields or spin–orbit coupling. The free electrons' damping isn't calculated, but taken as 0.1 eV. The transitions between bands are smeared by 0.1 eV, and their lifetimes, which would smooth peaks and dips, are left out.", "A reflectance is a flat surface's at normal incidence, and the colour is that of its mirror reflection in daylight. They and ε are means over polarisations. The film is free-standing and has that mean ε, and the sunlight is AM1.5G. The sphere is far smaller than the wavelength, and a value for a range is a mean over photon energy.", "These are the figures of the magnetic order that is given, and can change much with that order. The plasma energy and colour can be far off if the moments are false.", "The lowest plasmon is taken as the first energy at which ε₁ rises through zero with an ε₂ under 2, or under 5 if that zero is sharp. The strongest peak of energy loss can lie far higher. Over 8 eV ε₁ often grazes zero, so the plasmon can be many eV wide, and another zero could have counted. Its energy hasn't been tested against measurement.", "The remaining notes are on the crystal's structure and ground state.", "r²SCAN can give a metal moments that are too large, or that the real one lacks, and can choose the wrong order."], "structure": {"cell": {"a": 3.852, "c": 3.922}, "sites": [["Fe", "2e", 0, 0.5, 0.5], ["Co", "1a", 0, 0, 0], ["In", "1c", 0.5, 0.5, 0], ["N", "1b", 0, 0, 0.5]], "relaxed_in": "r²SCAN", "starting_structure": "a calculated one from the Alexandria database"}, "values": {"unscreened_plasma_energy_of_free_electrons_eV": 3.32, "least_unscreened_plasma_energy_over_polarisations_eV": 2.87, "polarisation_of_plasmon_and_onset": "across c", "lowest_plasmon_eV": 15.23, "interband_onset_eV": null, "reflectance_percent": {"450 nm": 48, "550 nm": 45, "633 nm": 46, "650 nm": 46}, "permittivity_at_633_nm": {"ε1": 5.6, "ε2": 16}, "interband_ε2": {"0.5 eV": 25, "0.75 eV": 40, "1 eV": 27, "1.25 eV": 20, "1.5 eV": 20, "2 eV": 16, "3 eV": 14, "5 eV": 10}, "colour_CIELAB": {"L*": 73, "a*": 2, "b*": -2, "C*": 3}, "sunlight_absorbed_by_an_opaque_piece_percent": 50, "daylight_through_a_10_nm_film_percent": 28, "width_of_hyperbolic_range_eV": 0.0, "absorption_of_a_small_sphere_in_water_um2_per_um3": {"400 to 700 nm": 13, "700 to 1350 nm": 6.0}, "mean_interband_ε2_from_800_to_2500_nm": 27}, "ground_state": {"method": "r²SCAN", "program": "dft", "energy_above_hull_meV_per_atom": 161, "magnetic_order": "ferromagnetic"}, "notes_on_the_results": {"notes": ["The free electrons' plasma energy is 3.32 eV (3.5 across c and 2.9 along c). The plasmon is given for light polarised across c, where the crystal conducts best. That polarisation's ε₁ first rises through zero at 0.55 eV, but with an ε₂ of 36 that is too damped to count as a plasmon. The lowest zero that is sharp, or has little loss, is the plasmon at 15.23 eV.", "Up to 8 eV, the mean ε₂ of the transitions between bands has a local peak of 41 at 0.8 eV. For light polarised across c, the ε₂ of the transitions between bands is already over 1 at 0.3 eV, the lowest energy that is looked at, so no onset is given. A clear window, in which it stays under 1 just above the plasmon, is looked for only where the plasmon lies under 5 eV.", "At 633 nm, depending on the polarisation, it reflects 47% across c and 42% along c, a contrast of 5 points.", "The absorption of a small sphere of it in water has no strong, clear peak between 0.5 and 5 eV, but rises to 47 μm² per μm³ by 5 eV. The sphere's plasmon needs ε₁ near −3.5 and a small ε₂.", "From 4.54 eV to 5.41 eV, ε₁ is negative for one polarisation and positive for another, and that is the widest of several such stretches. But to count as hyperbolic it has to be larger in size than ε₂ in both, and no such range is 0.05 eV wide. Within that stretch it comes nearest at 5.20 eV, where ε is −0.74 + 9.9i across c and 1.2 + 9.8i along c."]}, "run_times": {"this_property": ["r²SCAN single point with independent-particle optics (5 atoms, 1,458 k-points, 72 bands, k·p interpolation between the k-points, spin-polarised): 2.0 min on 4 vCPUs (AMD EPYC)."]}}